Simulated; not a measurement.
{"material": "amorphous Zr₀.₆Ta₀.₄O₂.₂ on GaAs", "family": "amorphous insulators on silicon, germanium and other cubic channels", "design": {"channel": "GaAs", "host": "Zr", "guest": "Ta", "share": 0.4, "nitrogen": 0}, "what": "one periodic stack of amorphous Zr₀.₆Ta₀.₄O₂.₂ and GaAs(001), with two interfaces", "formula": "Ga48Ta16Zr24As40O100", "method": "A stack is periodic, with two abrupt interfaces on GaAs(001), and has no native oxide, interlayer, hydrogen or fixed charge. Both of the channel's faces end in Ga. The insulator has just enough extra anions to take the electrons of the faces' cut bonds. The insulator was melted and quenched between the faces by the learned potential PET-MAD, with every mass set to 25 u, under restraints that keep the channel whole, its back bonds free of anions, the anions apart and the film unpolarised. Then r²SCAN relaxed it for up to about eight steps at one k-point, with the channel's inner planes held, and lined up the two sides by the potentials at their atoms. The insulator's edges are medians over 6 cells of the glass alone, which PET-MAD quenched and r²SCAN relaxed. They are from PBE0 with 1/ε∞ of exact exchange, in one snapshot of PET-MAD's zero-point and 300 K vibrations. The channel's edges are HSE06's at r²SCAN's lattice, with the valence edge raised as spin–orbit coupling raises r²SCAN's. The code is our DFT code, but for the channel's lattice and spin–orbit shift and the glass's ε∞, which are VASP's.", "check_against_measurements": {"summary": "This method failed its check, against internal photoemission from one group on 12 channels and photoemission from seven groups on silicon. Between channels, a change in the insulator's conduction edge over the channel's valence edge was 0.68 eV off (root mean square), where 0.5 was allowed and predicting no change gives 0.70. A change of insulator was 0.69 eV off for electrons, against 0.64, and 0.87 for holes, against 0.92. Without silica, both were about twice as far off as predicting no change. Against internal photoemission, the conduction edges of insulators other than silica lay 0.5 eV too low on silicon, on average, and 0.5 eV too high on germanium. Barriers for holes were 0.7 eV too high on average, and Al₂O₃'s and HfO₂'s on silicon 0.9 to 2.3 eV too high. Nine of the alloy channels weren't compared, SiGe among them. The channel's gap, which the barrier for electrons subtracts, is unchecked, as are the density, the permittivity and the bonds.", "properties": {}}, "caveats": ["The potential feels no long-range field, and it sets where the ions near the interface end up, and so the interface's dipole. Melting eight pairs again in r²SCAN moved their mean barriers by up to 0.7 eV, and the standard errors leave that out.", "A stack has a gap if r²SCAN gives it over 0.3 eV at its one k-point. The others are averaged in, and the mean is unsound if they are the majority.", "By our own rule, a cell is partly crystallised if its cations' strongest Bragg peak is over half a perfect crystal's. Glassy ones have 0.15 to 0.4 of it, and some lie between.", "The hybrid's gaps of these glasses can miss those of real films by about 2 eV either way. Silica's is 9.9 eV against a measured 8.9 (Afanas'ev and Stesmans, 2000)."], "this_stack": {"electron_barrier_ev": 1.312, "hole_barrier_ev": 2.944, "r2scan_gap_at_one_k_point_ev": 1.849}, "mean_of_all_stacks": {"electron_barrier_ev": 1.316, "hole_barrier_ev": 2.94, "percent_with_a_gap": 100.0}, "partly_crystallised": false, "strongest_bragg_peak_of_the_cations": 0.239, "mean_atom_of_the_channel_faces": {"bonds_to_insulator_anions": 2.0, "bonds_to_insulator_cations": 0.0, "bonds_along_the_face": 0.0, "share_with_under_four_bonds": 0.0}, "largest_force_left_ev_angstrom": 0.318, "quench_ps": 13.8, "structure_from_learned_potential": {"lattice_angstrom": [[11.336, 0.0, 0.0], [0.0, 11.336, 0.0], [0.0, 0.0, 31.63]], "sites_fractional": [["Ga", 0.9614, 0.9585, 0.4444], ["Ga", 0.2667, 0.2558, 0.4529], ["Ga", 0.0258, 0.5224, 0.4486], ["Ga", 0.2379, 0.7325, 0.4504], ["Ga", 0.5169, 0.015, 0.4452], ["Ga", 0.7365, 0.2288, 0.4411], ["Ga", 0.5302, 0.5427, 0.453], ["Ga", 0.7462, 0.7466, 0.4482], ["As", 0.1348, 0.3769, 0.4068], ["As", 0.3715, 0.1238, 0.4044], ["As", 0.1228, 0.8671, 0.4049], ["As", 0.3776, 0.6249, 0.4055], ["As", 0.6218, 0.3827, 0.4064], ["As", 0.8738, 0.1137, 0.4003], ["As", 0.6249, 0.8724, 0.4025], ["As", 0.8758, 0.6218, 0.4043], ["Ga", 0.0037, 0.2507, 0.3604], ["Ga", 0.2468, 0.9979, 0.3596], ["Ga", 0.9985, 0.7471, 0.3585], ["Ga", 0.2528, 0.5001, 0.3593], ["Ga", 0.4984, 0.2528, 0.3602], ["Ga", 0.7468, 0.9965, 0.3565], ["Ga", 0.4973, 0.7496, 0.3588], ["Ga", 0.7497, 0.4975, 0.3593], ["As", 0.125, 0.125, 0.3136], ["As", 0.375, 0.375, 0.3136], ["As", 0.125, 0.625, 0.3136], ["As", 0.375, 0.875, 0.3136], ["As", 0.625, 0.125, 0.3136], ["As", 0.875, 0.375, 0.3136], ["As", 0.625, 0.625, 0.3136], ["As", 0.875, 0.875, 0.3136], ["Ga", 0.0, 0.0, 0.2688], ["Ga", 0.25, 0.25, 0.2688], ["Ga", 0.0, 0.5, 0.2688], ["Ga", 0.25, 0.75, 0.2688], ["Ga", 0.5, 0.0, 0.2688], ["Ga", 0.75, 0.25, 0.2688], ["Ga", 0.5, 0.5, 0.2688], ["Ga", 0.75, 0.75, 0.2688], ["As", 0.125, 0.375, 0.224], ["As", 0.375, 0.125, 0.224], ["As", 0.125, 0.875, 0.224], ["As", 0.375, 0.625, 0.224], ["As", 0.625, 0.375, 0.224], ["As", 0.875, 0.125, 0.224], ["As", 0.625, 0.875, 0.224], ["As", 0.875, 0.625, 0.224], ["Ga", 0.0, 0.25, 0.1792], ["Ga", 0.25, 0.0, 0.1792], ["Ga", 0.0, 0.75, 0.1792], ["Ga", 0.25, 0.5, 0.1792], ["Ga", 0.5, 0.25, 0.1792], ["Ga", 0.75, 0.0, 0.1792], ["Ga", 0.5, 0.75, 0.1792], ["Ga", 0.75, 0.5, 0.1792], ["As", 0.125, 0.125, 0.1344], ["As", 0.375, 0.375, 0.1344], ["As", 0.125, 0.625, 0.1344], ["As", 0.375, 0.875, 0.1344], ["As", 0.625, 0.125, 0.1344], ["As", 0.875, 0.375, 0.1344], ["As", 0.625, 0.625, 0.1344], ["As", 0.875, 0.875, 0.1344], ["Ga", 0.0008, 0.9965, 0.0878], ["Ga", 0.2499, 0.2527, 0.0902], ["Ga", 0.9897, 0.5092, 0.0927], ["Ga", 0.2555, 0.7484, 0.0885], ["Ga", 0.5034, 0.9978, 0.0901], ["Ga", 0.745, 0.2555, 0.0877], ["Ga", 0.4989, 0.4996, 0.0884], ["Ga", 0.7499, 0.7574, 0.0876], ["As", 0.1223, 0.3931, 0.0526], ["As", 0.388, 0.1325, 0.0474], ["As", 0.1337, 0.869, 0.0423], ["As", 0.3845, 0.6307, 0.0409], ["As", 0.6317, 0.3978, 0.0411], ["As", 0.8682, 0.1191, 0.0447], ["As", 0.6275, 0.8845, 0.0408], ["As", 0.8912, 0.6435, 0.0431], ["Ga", 0.9732, 0.2858, 0.0166], ["Ga", 0.2626, 0.0072, 0.0062], ["Ga", 0.0452, 0.7263, 0.9917], ["Ga", 0.2326, 0.5207, 0.0035], ["Ga", 0.5303, 0.24, 0.0036], ["Ga", 0.7358, 0.0215, 0.9902], ["Ga", 0.5272, 0.7413, 0.9944], ["Ga", 0.7538, 0.5631, 0.9933], ["Zr", 0.4098, 0.178, 0.6457], ["O", 0.8306, 0.2802, 0.483], ["O", 0.5122, 0.0384, 0.9033], ["O", 0.081, 0.0247, 0.8989], ["O", 0.6156, 0.2144, 0.8386], ["O", 0.7052, 0.3412, 0.9206], ["O", 0.9466, 0.3398, 0.8842], ["O", 0.5078, 0.8297, 0.8612], ["Zr", 0.5988, 0.8769, 0.8069], ["O", 0.5892, 0.8689, 0.7346], ["Zr", 0.5031, 0.3433, 0.8208], ["O", 0.2776, 0.3812, 0.9792], ["O", 0.4066, 0.8355, 0.6704], ["O", 0.2484, 0.8039, 0.8908], ["O", 0.1797, 0.7281, 0.6786], ["Zr", 0.2974, 0.0681, 0.773], ["O", 0.9986, 0.8127, 0.7332], ["O", 0.75, 0.6895, 0.877], ["O", 0.9678, 0.5015, 0.5043], ["O", 0.667, 0.7137, 0.7971], ["O", 0.751, 0.9236, 0.9403], ["O", 0.5181, 0.4721, 0.5892], ["O", 0.4924, 0.3458, 0.6748], ["Zr", 0.042, 0.6514, 0.5363], ["O", 0.9217, 0.0942, 0.9463], ["Ta", 0.759, 0.1225, 0.8263], ["O", 0.6564, 0.8157, 0.6464], ["O", 0.997, 0.0427, 0.5728], ["O", 0.2464, 0.4234, 0.7373], ["O", 0.369, 0.2977, 0.4938], ["Zr", 0.8859, 0.9921, 0.8974], ["O", 0.6272, 0.1258, 0.4644], ["Ta", 0.1301, 0.0975, 0.5297], ["O", 0.3116, 0.975, 0.9522], ["O", 0.3157, 0.5748, 0.8338], ["O", 0.7188, 0.922, 0.8546], ["O", 0.5222, 0.7621, 0.5574], ["O", 0.1418, 0.0588, 0.8115], ["O", 0.3703, 0.5234, 0.9218], ["O", 0.0763, 0.351, 0.8099], ["Ta", 0.1222, 0.3138, 0.7019], ["O", 0.1446, 0.6092, 0.7695], ["O", 0.5837, 0.0364, 0.5847], ["O", 0.0789, 0.6136, 0.8736], ["O", 0.1693, 0.1997, 0.7471], ["O", 0.9579, 0.7725, 0.9463], ["O", 0.2419, 0.9413, 0.7326], ["O", 0.0091, 0.0105, 0.4962], ["O", 0.6143, 0.2516, 0.5378], ["O", 0.9654, 0.3083, 0.7325], ["Zr", 0.017, 0.1825, 0.7866], ["Ta", 0.7357, 0.5764, 0.8198], ["O", 0.6535, 0.6684, 0.966], ["O", 0.7369, 0.4069, 0.6791], ["O", 0.8581, 0.8467, 0.4748], ["Ta", 0.3915, 0.9255, 0.9044], ["O", 0.9832, 0.8477, 0.8657], ["O", 0.274, 0.2803, 0.676], ["Ta", 0.3003, 0.5579, 0.7746], ["O", 0.3085, 0.9936, 0.8568], ["O", 0.2231, 0.22, 0.9146], ["Zr", 0.463, 0.3435, 0.5426], ["Zr", 0.1747, 0.7766, 0.7452], ["O", 0.4042, 0.1372, 0.7197], ["O", 0.3505, 0.6949, 0.7491], ["O", 0.6348, 0.6563, 0.477], ["Zr", 0.5955, 0.4734, 0.6501], ["Ta", 0.1511, 0.9214, 0.8527], ["O", 0.8403, 0.3716, 0.9958], ["O", 0.1215, 0.2197, 0.5708], ["O", 0.6199, 0.4805, 0.8393], ["O", 0.0612, 0.8179, 0.5383], ["Zr", 0.6466, 0.8126, 0.9054], ["Zr", 0.5702, 0.0758, 0.7348], ["O", 0.4649, 0.9974, 0.7842], ["Zr", 0.2433, 0.8939, 0.6482], ["O", 0.4522, 0.4546, 0.7701], ["O", 0.3007, 0.052, 0.6372], ["Ta", 0.623, 0.0864, 0.5293], ["O", 0.1866, 0.4312, 0.8878], ["O", 0.6376, 0.1423, 0.9725], ["Zr", 0.074, 0.6152, 0.6507], ["Ta", 0.0421, 0.4438, 0.8548], ["O", 0.7563, 0.1257, 0.8884], ["Ta", 0.958, 0.9474, 0.7035], ["O", 0.7736, 0.0341, 0.5277], ["O", 0.279, 0.8306, 0.5932], ["O", 0.8604, 0.5405, 0.937], ["O", 0.5015, 0.9817, 0.5042], ["O", 0.7233, 0.4967, 0.5349], ["O", 0.1455, 0.1894, 0.4819], ["Zr", 0.8479, 0.3883, 0.5285], ["O", 0.8951, 0.5432, 0.8422], ["O", 0.8329, 0.2439, 0.7949], ["Zr", 0.5856, 0.6024, 0.5468], ["O", 0.9196, 0.0748, 0.8367], ["O", 0.6968, 0.0244, 0.7823], ["O", 0.8282, 0.1335, 0.6249], ["O", 0.156, 0.6235, 0.9669], ["Ta", 0.793, 0.7321, 0.613], ["O", 0.4868, 0.8094, 0.9411], ["O", 0.1402, 0.1116, 0.9926], ["O", 0.7662, 0.4903, 0.7695], ["O", 0.4031, 0.2501, 0.5904], ["O", 0.4435, 0.3164, 0.8778], ["O", 0.1035, 0.5924, 0.5903], ["Zr", 0.3819, 0.8674, 0.5426], ["Ta", 0.0882, 0.1517, 0.9403], ["Zr", 0.7076, 0.0125, 0.6331], ["O", 0.3194, 0.786, 0.4951], ["O", 0.1697, 0.8237, 0.8073], ["O", 0.4631, 0.2725, 0.9513], ["O", 0.0154, 0.2996, 0.9573], ["O", 0.3858, 0.2394, 0.7899], ["O", 0.91, 0.6888, 0.6504], ["Ta", 0.9804, 0.1897, 0.606], ["O", 0.0663, 0.9484, 0.659], ["Ta", 0.8565, 0.3764, 0.9363], ["O", 0.6874, 0.6074, 0.6095], ["Zr", 0.3922, 0.3219, 0.7291], ["O", 0.9097, 0.3239, 0.5836], ["Ta", 0.5458, 0.7752, 0.6887], ["Zr", 0.9067, 0.9071, 0.5384], ["Zr", 0.5883, 0.2014, 0.9082], ["O", 0.0788, 0.4632, 0.6775], ["O", 0.0507, 0.2191, 0.6585], ["O", 0.2687, 0.0192, 0.5356], ["Zr", 0.784, 0.3452, 0.7356], ["Zr", 0.9279, 0.6923, 0.8928], ["O", 0.5748, 0.0816, 0.67], ["O", 0.6301, 0.2437, 0.7454], ["O", 0.803, 0.954, 0.6859], ["O", 0.868, 0.7075, 0.5589], ["Ta", 0.3259, 0.3567, 0.924], ["O", 0.4781, 0.5076, 0.5077], ["O", 0.1262, 0.6338, 0.476], ["O", 0.5489, 0.6101, 0.687], ["O", 0.9638, 0.0678, 0.7425], ["Zr", 0.2535, 0.619, 0.8916], ["O", 0.8092, 0.8956, 0.5956]]}, "structure_after_r2scan": {"lattice_angstrom": [[11.336, 0.0, 0.0], [0.0, 11.336, 0.0], [0.0, 0.0, 31.63]], "sites_fractional": [["Ga", 0.9583, 0.9587, 0.4433], ["Ga", 0.2636, 0.2559, 0.4515], ["Ga", 0.0227, 0.5226, 0.4474], ["Ga", 0.2354, 0.7336, 0.4495], ["Ga", 0.5113, 0.0143, 0.4436], ["Ga", 0.7337, 0.2277, 0.4404], ["Ga", 0.5276, 0.5438, 0.4519], ["Ga", 0.7442, 0.7467, 0.4474], ["As", 0.1327, 0.378, 0.4061], ["As", 0.3678, 0.1234, 0.4032], ["As", 0.121, 0.8684, 0.4045], ["As", 0.3756, 0.6263, 0.4049], ["As", 0.6199, 0.3833, 0.4064], ["As", 0.8725, 0.1144, 0.3997], ["As", 0.623, 0.873, 0.4022], ["As", 0.8736, 0.6218, 0.4037], ["Ga", 0.0031, 0.2506, 0.36], ["Ga", 0.2451, 0.9966, 0.3588], ["Ga", 0.998, 0.7468, 0.3583], ["Ga", 0.2522, 0.5003, 0.3588], ["Ga", 0.4978, 0.2523, 0.36], ["Ga", 0.7461, 0.996, 0.3562], ["Ga", 0.497, 0.7491, 0.3583], ["Ga", 0.7483, 0.4966, 0.3589], ["As", 0.125, 0.125, 0.3136], ["As", 0.375, 0.375, 0.3136], ["As", 0.125, 0.625, 0.3136], ["As", 0.375, 0.875, 0.3136], ["As", 0.625, 0.125, 0.3136], ["As", 0.875, 0.375, 0.3136], ["As", 0.625, 0.625, 0.3136], ["As", 0.875, 0.875, 0.3136], ["Ga", 0.0, 0.0, 0.2688], ["Ga", 0.25, 0.25, 0.2688], ["Ga", 0.0, 0.5, 0.2688], ["Ga", 0.25, 0.75, 0.2688], ["Ga", 0.5, 0.0, 0.2688], ["Ga", 0.75, 0.25, 0.2688], ["Ga", 0.5, 0.5, 0.2688], ["Ga", 0.75, 0.75, 0.2688], ["As", 0.125, 0.375, 0.224], ["As", 0.375, 0.125, 0.224], ["As", 0.125, 0.875, 0.224], ["As", 0.375, 0.625, 0.224], ["As", 0.625, 0.375, 0.224], ["As", 0.875, 0.125, 0.224], ["As", 0.625, 0.875, 0.224], ["As", 0.875, 0.625, 0.224], ["Ga", 0.0, 0.25, 0.1792], ["Ga", 0.25, 0.0, 0.1792], ["Ga", 0.0, 0.75, 0.1792], ["Ga", 0.25, 0.5, 0.1792], ["Ga", 0.5, 0.25, 0.1792], ["Ga", 0.75, 0.0, 0.1792], ["Ga", 0.5, 0.75, 0.1792], ["Ga", 0.75, 0.5, 0.1792], ["As", 0.125, 0.125, 0.1344], ["As", 0.375, 0.375, 0.1344], ["As", 0.125, 0.625, 0.1344], ["As", 0.375, 0.875, 0.1344], ["As", 0.625, 0.125, 0.1344], ["As", 0.875, 0.375, 0.1344], ["As", 0.625, 0.625, 0.1344], ["As", 0.875, 0.875, 0.1344], ["Ga", 0.9995, 0.9972, 0.0871], ["Ga", 0.2509, 0.251, 0.0904], ["Ga", 0.9915, 0.5099, 0.0936], ["Ga", 0.2544, 0.7486, 0.0882], ["Ga", 0.5041, 0.9956, 0.0889], ["Ga", 0.7484, 0.2474, 0.0896], ["Ga", 0.4934, 0.5034, 0.0897], ["Ga", 0.7521, 0.7565, 0.0871], ["As", 0.1241, 0.3925, 0.0534], ["As", 0.3821, 0.1269, 0.0464], ["As", 0.1255, 0.8631, 0.0418], ["As", 0.3836, 0.6316, 0.0404], ["As", 0.6182, 0.3756, 0.048], ["As", 0.8683, 0.1207, 0.0416], ["As", 0.6268, 0.8773, 0.0385], ["As", 0.887, 0.6342, 0.0442], ["Ga", 0.9691, 0.2963, 0.017], ["Ga", 0.255, 0.9999, 0.0063], ["Ga", 0.0387, 0.714, 0.9917], ["Ga", 0.2326, 0.5182, 0.0038], ["Ga", 0.5232, 0.232, 0.0022], ["Ga", 0.7292, 0.0177, 0.9891], ["Ga", 0.5377, 0.7227, 0.9915], ["Ga", 0.7352, 0.5191, 0.01], ["Zr", 0.3977, 0.1845, 0.6438], ["O", 0.8281, 0.277, 0.4827], ["O", 0.521, 0.0281, 0.9041], ["O", 0.0782, 0.0385, 0.8977], ["O", 0.6102, 0.2103, 0.8358], ["O", 0.7108, 0.3356, 0.9168], ["O", 0.9599, 0.3125, 0.883], ["O", 0.4989, 0.8364, 0.8567], ["Zr", 0.5824, 0.8783, 0.8002], ["O", 0.5745, 0.8672, 0.7314], ["Zr", 0.4994, 0.3411, 0.8174], ["O", 0.2858, 0.3831, 0.9782], ["O", 0.3993, 0.8417, 0.6661], ["O", 0.2452, 0.806, 0.8893], ["O", 0.1686, 0.7355, 0.6773], ["Zr", 0.2821, 0.0712, 0.7677], ["O", 0.9886, 0.8211, 0.7329], ["O", 0.7481, 0.6998, 0.8753], ["O", 0.9611, 0.5029, 0.5027], ["O", 0.6588, 0.7161, 0.7954], ["O", 0.7598, 0.9292, 0.9368], ["O", 0.5104, 0.4743, 0.5871], ["O", 0.4795, 0.3504, 0.6731], ["Zr", 0.0386, 0.6528, 0.5341], ["O", 0.9164, 0.1307, 0.9406], ["Ta", 0.7491, 0.1148, 0.8225], ["O", 0.6502, 0.8165, 0.645], ["O", 0.9893, 0.0451, 0.5711], ["O", 0.2348, 0.4335, 0.7354], ["O", 0.3699, 0.2939, 0.4915], ["Zr", 0.8906, 0.0106, 0.8961], ["O", 0.621, 0.1259, 0.4626], ["Ta", 0.1242, 0.1003, 0.5285], ["O", 0.3224, 0.9585, 0.9556], ["O", 0.3105, 0.5839, 0.8319], ["O", 0.7075, 0.9331, 0.8463], ["O", 0.5153, 0.7638, 0.5566], ["O", 0.14, 0.0708, 0.8113], ["O", 0.3713, 0.5281, 0.9186], ["O", 0.0678, 0.3622, 0.8102], ["Ta", 0.1101, 0.3222, 0.7001], ["O", 0.1376, 0.6209, 0.7691], ["O", 0.5771, 0.031, 0.5821], ["O", 0.0755, 0.6197, 0.8681], ["O", 0.162, 0.2097, 0.7458], ["O", 0.9542, 0.7605, 0.9459], ["O", 0.2281, 0.9485, 0.7257], ["O", 0.0042, 0.0129, 0.4951], ["O", 0.6109, 0.2495, 0.5369], ["O", 0.9575, 0.3171, 0.7321], ["Zr", 0.0105, 0.1912, 0.7865], ["Ta", 0.728, 0.5783, 0.8174], ["O", 0.6512, 0.6175, 0.9761], ["O", 0.7259, 0.4053, 0.6773], ["O", 0.8572, 0.8463, 0.4735], ["Ta", 0.3926, 0.921, 0.905], ["O", 0.9887, 0.8571, 0.8663], ["O", 0.2609, 0.2877, 0.6737], ["Ta", 0.2937, 0.5656, 0.773], ["O", 0.3022, 0.0054, 0.8644], ["O", 0.2278, 0.2275, 0.9124], ["Zr", 0.4613, 0.3447, 0.5401], ["Zr", 0.1639, 0.7827, 0.7436], ["O", 0.391, 0.1434, 0.716], ["O", 0.3438, 0.7009, 0.7464], ["O", 0.6311, 0.6581, 0.4763], ["Zr", 0.5857, 0.4735, 0.6474], ["Ta", 0.1513, 0.928, 0.853], ["O", 0.8397, 0.3878, 0.9923], ["O", 0.1131, 0.2218, 0.5703], ["O", 0.6132, 0.4815, 0.8369], ["O", 0.055, 0.8191, 0.5369], ["Zr", 0.6472, 0.8343, 0.8977], ["Zr", 0.5568, 0.0837, 0.7313], ["O", 0.4488, 0.0006, 0.7795], ["Zr", 0.2315, 0.9015, 0.647], ["O", 0.4409, 0.4577, 0.7686], ["O", 0.2881, 0.0592, 0.6347], ["Ta", 0.6166, 0.0849, 0.5269], ["O", 0.1818, 0.4386, 0.8884], ["O", 0.6344, 0.1407, 0.9711], ["Zr", 0.0677, 0.6213, 0.6478], ["Ta", 0.0314, 0.4456, 0.8573], ["O", 0.7499, 0.1226, 0.8846], ["Ta", 0.9483, 0.9552, 0.7026], ["O", 0.7667, 0.0314, 0.5248], ["O", 0.2682, 0.8349, 0.5924], ["O", 0.9014, 0.5193, 0.92], ["O", 0.4939, 0.9814, 0.5023], ["O", 0.7128, 0.4919, 0.5324], ["O", 0.1409, 0.1945, 0.4814], ["Zr", 0.8421, 0.3887, 0.527], ["O", 0.8867, 0.5403, 0.838], ["O", 0.8218, 0.2389, 0.7906], ["Zr", 0.5799, 0.6049, 0.5449], ["O", 0.9134, 0.0766, 0.8333], ["O", 0.6823, 0.0262, 0.7762], ["O", 0.8182, 0.1324, 0.6221], ["O", 0.156, 0.62, 0.9666], ["Ta", 0.7874, 0.7326, 0.6108], ["O", 0.5052, 0.7976, 0.9377], ["O", 0.139, 0.1061, 0.988], ["O", 0.7544, 0.4951, 0.7663], ["O", 0.3991, 0.2532, 0.5881], ["O", 0.4446, 0.316, 0.8755], ["O", 0.1011, 0.5961, 0.5881], ["Zr", 0.3747, 0.87, 0.5423], ["Ta", 0.0913, 0.1678, 0.9382], ["Zr", 0.6978, 0.0124, 0.631], ["O", 0.3131, 0.7859, 0.4954], ["O", 0.1841, 0.847, 0.804], ["O", 0.4665, 0.2758, 0.9494], ["O", 0.0262, 0.315, 0.9605], ["O", 0.3791, 0.2412, 0.7872], ["O", 0.903, 0.6923, 0.6491], ["Ta", 0.9716, 0.1918, 0.6047], ["O", 0.0513, 0.9542, 0.6569], ["Ta", 0.8653, 0.3657, 0.9323], ["O", 0.6801, 0.6084, 0.6074], ["Zr", 0.378, 0.3277, 0.7274], ["O", 0.9007, 0.3262, 0.583], ["Ta", 0.5324, 0.7756, 0.6849], ["Zr", 0.9012, 0.9088, 0.537], ["Zr", 0.5882, 0.2022, 0.9062], ["O", 0.0688, 0.47, 0.6752], ["O", 0.0367, 0.2242, 0.6581], ["O", 0.2625, 0.0222, 0.5344], ["Zr", 0.7744, 0.3483, 0.7341], ["Zr", 0.9263, 0.6942, 0.8907], ["O", 0.564, 0.0881, 0.6668], ["O", 0.614, 0.2511, 0.7439], ["O", 0.7917, 0.9634, 0.686], ["O", 0.8615, 0.7067, 0.557], ["Ta", 0.3303, 0.3633, 0.9226], ["O", 0.4711, 0.5098, 0.5061], ["O", 0.1228, 0.6341, 0.4742], ["O", 0.5343, 0.6098, 0.6832], ["O", 0.9627, 0.076, 0.7411], ["Zr", 0.2471, 0.6205, 0.8902], ["O", 0.8029, 0.896, 0.5943]]}, "definitions": "The barrier for holes is the channel's valence edge less the insulator's, and that for electrons is the insulator's conduction edge less the channel's. By our own rule, the glass's valence edge passes over one filled level for every 20 anions, which in oxides usually puts it 0.2 to 0.7 eV under the highest, and with nitrogen can put it further. Its conduction edge passes over up to as many empty levels that are spread over fewer than ten atoms.", "run_times": ["r²SCAN and HSE06 on the channel's crystal in our DFT code (8 atoms): 46 s on 16 vCPUs (Intel Xeon).", "melt, quench and vibrations of the glass with PET-MAD, 6 runs (96 atoms): 2,016 to 2,925 s each on 4 vCPUs (AMD EPYC).", "r²SCAN relaxation of the glass in our DFT code, 6 runs (96 atoms): 234 to 653 s each on 16 vCPUs (AMD EPYC, Intel Xeon).", "levels of the glass in our DFT code, once with HSE06 and twice with dielectric-dependent PBE0, 6 runs (96 atoms): 194 to 673 s each on 16 vCPUs (AMD EPYC, Intel Xeon).", "melt and quench of the insulator on the channel with PET-MAD, 10 runs (228 atoms): 960 to 3,645 s each on 16 vCPUs (AMD EPYC).", "r²SCAN relaxation of the stack in our DFT code, 10 runs (228 atoms): 246 to 506 s each on 16 vCPUs (AMD EPYC, Intel Xeon)."]}